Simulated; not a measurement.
{"formula": "Tl2Mn2Cl7", "space_group": "C2/m", "property": "refractive index and optical absorption", "method": {"name": "r²SCAN+U+rVV10 by independent particles, moved to HSE06's gap, without excitons, local fields, phonons or spin–orbit coupling", "program": "dft", "known_error": "We have no test on magnets, and in our tests on 54 other crystals with direct gaps over 1.2 eV, it missed the refractive index measured below the gap by 3% on average."}, "notes": ["In a magnet one shift for all transitions is crude, and those within an ion's own shell, which colour many such crystals, are missing. If p, d or f levels of Tl form a band edge, spin–orbit coupling mixes them, which can brighten a weak or forbidden transition, though not one that parity forbids, and can shrink the spread between polarisations.", "HSE06 can hold up moments and open a false gap in a compound that is really a metal, as many with one d electron or a mixed valence are.", "The onsets share the error of HSE06's gap. In our tests on 44 magnetic insulators of 3d metals, HSE06 missed the measured gap, mostly an edge of absorption, by 0.7 eV on average, and was usually too wide.", "The remaining notes are on the crystal's structure and ground state.", "In our tests on five chlorides and bromides, the gap in r²SCAN with a U was up to 1.5 eV too narrow.", "r²SCAN+U+rVV10 can choose the wrong magnetic order, or give one to a crystal that really has none."], "caution": "Some of these results are doubtful; see the notes after them.", "values": {"refractive_index_at_long_wavelengths": 2.68, "electronic_permittivity": 7.18, "refractive_index_at_589_nm": 2.05, "refractive_index_at_589_nm_by_polarisation": {"at 39° from a": 1.96, "at 6° from b": 2.05, "at 21° from c": 2.36}, "birefringence_at_long_wavelengths": 1.381, "birefringence_at_589_nm": 0.402, "abbe_number": null, "onset_of_direct_absorption_at_1_per_μm_eV": 0.73, "onset_above_band_gap_eV": 0.01, "onset_of_direct_absorption_at_10_per_μm_eV": 0.88, "direct_absorption_at_589_nm_per_μm": 16, "efficiency_of_an_ideal_solar_cell_0.5_μm_thick_by_direct_absorption_percent": 21.7}, "structure": {"cell": {"a": 14.967, "b": 5.16, "c": 7.592, "beta": 109.3}, "sites": [["Tl", "4i", 0.4061, 0, 0.1137], ["Mn", "4i", 0.1608, 0, 0.4942], ["Cl", "2c", 0, 0, 0.5], ["Cl", "4i", 0.1007, 0, 0.1719], ["Cl", "4i", 0.2083, 0, 0.8225], ["Cl", "4i", 0.3277, 0, 0.501]], "relaxed_in": "r²SCAN+U+rVV10 (U = 1.7 eV on Mn)", "starting_structure": "a calculated one from the Alexandria database"}, "ground_state": {"method": "r²SCAN+U+rVV10", "program": "dft", "energy_above_hull_meV_per_atom": 66, "magnetic_order": "antiferromagnetic"}, "notes_on_the_results": {"notes": ["Every transition is moved up by 0.32 eV, which makes the least direct gap 0.73 eV, as in HSE06. That is also its band gap, to within 0.02 eV.", "The transition across r²SCAN+U+rVV10's least direct gap is weak: its Kane energy 2|p|²/m is 0.21 eV, as a mean over polarisations. No transition at that point up to 3.0 eV higher has a mean Kane energy of 1 eV.", "Some polarisation reaches 1 per μm at 0.73 eV, and at 1.61 eV all of them do, a spread of 0.88 eV. The first polarisation lies at 21° from a and the last along b, 89° apart. In between, the strongest absorption falls back to 0.02 per μm, at 1.38 eV.", "Up to 8 eV, the mean ε₂, smoothed by 0.1 eV, has peaks of 10 at 1.0 eV, 2.5 at 2.1 eV, 0.45 at 3.7 eV and 5.1 at 6.8 eV.", "Light of 589 nm lies above the direct gap, so the index there is the real part of a complex one, which we haven't tested and which can change fast with the wavelength. The mean index doesn't rise from 656 nm to 486, where it is 2.18 and 1.81, so it has no Abbe number.", "Sunlight (AM1.5G) offers 60.1 mA/cm² above the band gap of 0.71 eV, of which a film 500 nm thick on a mirror, with no reflection at its front, absorbs 54.6. With only the radiative loss of a perfect absorber with that gap, a film's efficiency would be 21.7%.", "Where absorption is strong near so narrow a direct gap, a small error in that gap changes the index greatly, even at long wavelengths. So the index, the permittivity and any birefringence may be far off."]}, "run_times": {"this_property": ["HSE06 single point with band energies, 2 runs (22 atoms, 18 k-points, bands at 7 k-points, spin-polarised): 80 to 83 s each on 32 vCPUs (Intel Xeon).", "PBEsol+U single point, 2 runs (22 atoms, 6 k-points, spin-polarised): 12 to 17 s each on 4 vCPUs (Intel Xeon).", "PBEsol+U search for the lowest filling of the orbitals (22 atoms, 6 k-points, spin-polarised, light settings): 15 s on 4 vCPUs (Intel Xeon).", "r²SCAN+U+rVV10 single point with independent-particle optics (22 atoms, 192 k-points, 226 bands, k·p interpolation between the k-points, spin-polarised): 6.4 min on 16 vCPUs (Intel Xeon).", "r²SCAN+U+rVV10 single point with independent-particle optics (22 atoms, 192 k-points, 1 k-point for the optics, 48 empty bands, spin-polarised): 2.8 min on 16 vCPUs (Intel Xeon).", "Together these used 4.0 vCPU-hours."]}}